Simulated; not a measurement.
{"formula": "HfTi2CuN", "space_group": "P4/mmm", "property": "relaxed structure and formation energy", "method": {"name": "r²SCAN", "program": "dft", "known_error": "On compounds other than oxides and halides in our tests, it missed measured formation enthalpies by 0.06 eV per atom and volumes by 1.6% on average. Its competing phases and elements may have used any of our builds. Put on one zero, their energies agreed within 0.13 meV per atom in nine of ten, but about one magnetic run in fifty ended in another state."}, "notes": ["A learned potential took the relaxation's first steps, and DFT finished it. No distortion of lower symmetry was looked for, except any that an order of spins or orbitals brings, so the crystal may be unstable against one.", "The values with spin–orbit coupling rest on a further run, with no atom moved and the spins started along c. All the others leave it out.", "The hull is built from a list of measured and predicted phases of these elements, in the same method. Most of those were relaxed by a learned potential and then loosely by DFT, which in a few left the potential's cell as it was.", "In our tests the cohesive energies of 22 transition metals missed by 0.4 eV per atom on average, and a compound carries its elements' errors in proportion.", "The states at the Fermi level are averaged over about 0.1 eV.", "The formation energy is relative to hcp Hf, ω-Ti (lower in r²SCAN than its usual form), fcc Cu and N₂ molecules.", "Our list of phases has no other structure of this formula, so none was compared."], "caution": "Some of these results are doubtful; see the notes after them.", "values": {"formation_energy_eV_per_atom": -0.854, "energy_above_hull_meV_per_atom": 92, "cohesive_energy_eV_per_atom": 5.74, "band_gap_eV": 0.0, "states_at_fermi_level_per_eV_per_atom": 0.55, "unenhanced_sommerfeld_coefficient_mJ_per_K2_per_mol_of_atoms": 1.28, "density_g_per_cm3": 8.1, "volume_Å3_per_atom": 14.41, "magnetic_order": "antiferromagnetic", "kind_of_order_is_decided_in_this_method": false, "net_moment_μB_per_formula_unit": 0.0, "formation_energy_with_spin_orbit_eV_per_atom": -0.854, "band_gap_with_spin_orbit_eV": 0.0, "states_at_fermi_level_with_spin_orbit_per_eV_per_atom": 0.54, "dimensions_of_bonding": 3, "is_polar": false, "nearest_neighbours_Å": {"Ti–N": 2.03, "Hf–N": 2.18, "Hf–Cu": 2.87}, "neighbours": {"Hf": "2 N at 2.18 Å (180° apart), 4 Cu at 2.87 Å and 8 Ti at 2.98 Å", "Ti": "2 N at 2.03 Å (180° apart), 4 Ti at 2.87 Å, 4 Hf at 2.98 Å and 4 Cu at 2.98 Å", "Cu": "4 Hf at 2.87 Å and 8 Ti at 2.98 Å [cuboctahedron]", "N": "4 Ti at 2.03 Å and 2 Hf at 2.18 Å [NTi₄Hf₂ octahedron]"}, "lowest_mixture_of_other_formulas": [{"formula": "Ti2N", "space_group": "P4_2/mnm", "share_of_atoms": 0.6, "formation_energy_eV_per_atom": -1.458, "structure_is_from": "the Materials Project"}, {"formula": "Hf7Cu10", "space_group": "Cmce", "share_of_atoms": 0.262, "formation_energy_eV_per_atom": -0.19, "structure_is_from": "the Materials Project"}, {"formula": "Hf2Cu", "space_group": "I4/mmm", "share_of_atoms": 0.139, "formation_energy_eV_per_atom": -0.153, "structure_is_from": "the Materials Project"}], "energy_above_that_mixture_meV_per_atom": 92}, "structure": {"cell": {"a": 4.063, "c": 4.366}, "sites": [["Hf", "1a", 0, 0, 0], ["Ti", "2e", 0, 0.5, 0.5], ["Cu", "1c", 0.5, 0.5, 0], ["N", "1b", 0, 0, 0.5]], "relaxed_in": "r²SCAN", "before_relaxation": {"source": "a calculated one from the Alexandria database", "space_group": "P4/mmm", "cell": {"a": 4.092, "c": 4.362}, "sites": [["Hf", "1a", 0, 0, 0], ["Ti", "2e", 0, 0.5, 0.5], ["Cu", "1c", 0.5, 0.5, 0], ["N", "1b", 0, 0, 0.5]]}}, "notes_on_the_results": {"notes": ["The magnetic order is undecided, since the lowest states are too close to rank with confidence. DFT often gives a metal weak moments that the real one lacks, so this one's may not be real."]}, "run_times": {"relaxation_and_ground_state": ["The learned potential PET-MAD, first guess at the structure, which DFT may not use (5 atoms): 11 s on 4 vCPUs (AMD EPYC).", "r²SCAN single point, 12 runs: from 8 s (5 atoms, 432 k-points, light settings) to 74 s (10 atoms, 216 k-points, spin-polarised, light settings) on 4 vCPUs (Intel Xeon), summing to 6.8 min.", "r²SCAN relaxation, 2 runs (5 atoms): 19 s (1,152 k-points, 4 steps) and 20 s (500 k-points, spin-polarised, 5 steps) on 4 vCPUs (Intel Xeon).", "r²SCAN relaxation, 2 runs (10 atoms, spin-polarised, 4 steps): 23 s (294 k-points) and 37 s (576 k-points) on 16 vCPUs (Intel Xeon).", "r²SCAN single point with band energies (10 atoms, 576 k-points, bands at 160 k-points, spin-polarised): 47 s on 16 vCPUs (Intel Xeon).", "r²SCAN single point with density of states (10 atoms, 128 k-points, 1,024-point k-mesh for the density of states, spin-polarised): 10 s on 16 vCPUs (Intel Xeon).", "r²SCAN+SOC single point with density of states (10 atoms, 128 k-points, 1,024-point k-mesh for the density of states): 43 s on 16 vCPUs (Intel Xeon).", "Together these used 73 vCPU-minutes."]}}